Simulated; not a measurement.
{"formula": "CaFeRuSi2", "space_group": "I-4m2", "property": "relaxed structure and formation energy", "method": {"name": "r²SCAN", "program": "dft", "known_error": "On magnetic metals in our tests, it missed measured formation enthalpies by 0.08 eV per atom and volumes by 2% on average. Its competing phases and elements may have used any of our builds. Put on one zero, their energies agreed within 0.13 meV per atom in nine of ten, but about one magnetic run in fifty ended in another state."}, "notes": ["A learned potential took the relaxation's first steps, and DFT finished it. No distortion of lower symmetry was looked for, except any that an order of spins or orbitals brings, so the crystal may be unstable against one.", "The hull is built from a list of measured and predicted phases of these elements, in the same method. Most of those were relaxed by a learned potential and then loosely by DFT, which in a few left the potential's cell as it was.", "In our tests the cohesive energies of 22 transition metals missed by 0.4 eV per atom on average, and a compound carries its elements' errors in proportion.", "The states at the Fermi level are averaged over about 0.1 eV.", "Our list of phases has no other structure of this formula, so none was compared.", "r²SCAN puts the magnetic metals Cr, Fe and Co too low in energy beside many of their compounds, so one that has been made can seem unstable, most of all where that element is among its competing phases. In our tests, the formation energies of CoSb, Co₂P, Zr₂Co, HfCo₂, FeGe, FeSi and Cr₃Si lay about 0.1 to 0.2 eV per atom above measured ones, but those of Pt's alloys with Cr or Fe (CrPt₃, FePt, FePt₃ and Fe₃Pt) lay about as far below.", "r²SCAN can give a metal moments that are too large, or that the real one lacks, and can choose the wrong order."], "structure": {"cell": {"a": 3.957, "c": 10.382}, "sites": [["Ca", "2a", 0, 0, 0], ["Fe", "2c", 0, 0.5, 0.25], ["Ru", "2d", 0, 0.5, 0.75], ["Si", "4e", 0, 0, 0.3777]], "relaxed_in": "r²SCAN", "before_relaxation": {"source": "a calculated one from the Alexandria database", "space_group": "I-4m2", "cell": {"a": 4.041, "c": 10.01}, "sites": [["Ca", "2a", 0, 0, 0], ["Fe", "2c", 0, 0.5, 0.25], ["Ru", "2d", 0, 0.5, 0.75], ["Si", "4e", 0, 0, 0.3706]]}}, "values": {"formation_energy_eV_per_atom": -0.56, "energy_above_hull_meV_per_atom": 26, "cohesive_energy_eV_per_atom": 5.04, "band_gap_eV": 0.0, "states_at_fermi_level_per_eV_per_atom": 0.39, "unenhanced_sommerfeld_coefficient_mJ_per_K2_per_mol_of_atoms": 0.91, "density_g_per_cm3": 5.17, "volume_Å3_per_atom": 16.26, "magnetic_order": "ferromagnetic", "kind_of_order_is_decided_in_this_method": true, "net_moment_μB_per_formula_unit": 2.27, "dimensions_of_bonding": 3, "is_polar": false, "nearest_neighbours_Å": {"Fe–Si": 2.38, "Ru–Si": 2.38, "Ca–Si": 3.07}, "neighbours": {"Ca": "8 Si at 3.07 Å, 4 Fe at 3.26 Å and 4 Ru at 3.26 Å", "Fe": "4 Si at 2.38 Å, 4 Ru at 2.80 Å and 4 Ca at 3.26 Å", "Ru": "4 Si at 2.38 Å, 4 Fe at 2.80 Å and 4 Ca at 3.26 Å", "Si": "2 Fe at 2.38 Å, 2 Ru at 2.38 Å, 1 Si at 2.54 Å and 4 Ca at 3.07 Å"}, "shortest_distances_of_other_pairs_Å": {"Ca–Ca": 3.96, "Fe–Fe": 3.96, "Ru–Ru": 3.96}, "lowest_mixture_of_other_formulas": [{"formula": "CaRu2Si2", "space_group": "I4/mmm", "share_of_atoms": 0.5, "formation_energy_eV_per_atom": -0.786, "structure_is_by_analogy": true}, {"formula": "CaSi", "space_group": "Cmcm", "share_of_atoms": 0.2, "formation_energy_eV_per_atom": -0.609, "structure_is_from": "the Materials Project"}, {"formula": "Fe3Si", "space_group": "Pm-3n", "share_of_atoms": 0.2, "formation_energy_eV_per_atom": -0.217, "structure_is_from": "our own calculations"}, {"formula": "FeSi", "space_group": "P2_13", "share_of_atoms": 0.1, "formation_energy_eV_per_atom": -0.276, "structure_is_from": "the Materials Project"}], "energy_above_that_mixture_meV_per_atom": 26}, "notes_on_the_results": {"notes": ["The formation energy is relative to fcc Ca, ferromagnetic bcc Fe, hcp Ru and diamond Si.", "The Fe₃Si in the mixture lies 15 meV per atom below a measured form, which is in space group Fm-3m (COD 9015475)."]}, "run_times": {"relaxation_and_ground_state": ["The learned potential PET-OMat, first guess at the structure, which DFT may not use (5 atoms): 8 s on 4 vCPUs (AMD EPYC).", "r²SCAN single point, 12 runs: from 7 s (5 atoms, 576 k-points, light settings) to 31 s (10 atoms, 256 k-points, spin-polarised, light settings) on 4 vCPUs, summing to 3.3 min.", "r²SCAN single point, 5 runs (spin-polarised): from 15 s (10 atoms, 288 k-points, light settings) to 94 s (20 atoms, 576 k-points) on 16 vCPUs (AMD EPYC), summing to 3.1 min.", "r²SCAN relaxation, 3 runs (5 atoms, 512 k-points): from 12 s (2 steps) to 30 s (spin-polarised, 8 steps) on 4 vCPUs, summing to 57 s.", "r²SCAN relaxation, 3 runs (spin-polarised): from 13 s (5 atoms, 1,125 k-points, 4 steps) to 34 s (10 atoms, 675 k-points, 5 steps) on 16 vCPUs (AMD EPYC), summing to 81 s.", "r²SCAN single point with band energies (5 atoms, 2,304 k-points, bands at 284 k-points, spin-polarised): 18 s on 16 vCPUs (AMD EPYC).", "Together these used 93 vCPU-minutes."]}}